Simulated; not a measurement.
{"formula": "Li2C2N8·2H2O", "space_group": "P-1", "property": "lattice thermal conductivity", "of": {"temperature_K": 300}, "method": {"name": "the phonons' Boltzmann equation with three-phonon, four-phonon and isotope scattering, and wave-like tunnelling between branches, on forces from r²SCAN+rVV10", "program": "The DFT code, and phono3py 4.13, with our own scripts for the force constants, the four-phonon rates and the isotopes' scattering", "known_error": "In our test of r²SCAN+rVV10 near 300 K on 14 crystals of layers or chains, and none of molecules, it was typically a factor of 1.4 from the measured value, and mostly too high. None of those was a metal or a magnet, or held hydrogen. Our first tests had four-phonon rates from the quartic constants alone. With this record's method, on r²SCAN's or r²SCAN+rVV10's forces from the DFT code, 68 crystals' conductivities near 300 K lay a median of 12% above their measured values, and missed them by a factor of 1.3 on average. Most of those have no molecular ion."}, "notes": ["The crystal is taken as perfectly ordered, and any mixing of its elements on one kind of site, as in a solid solution, would usually lower the conductivity, and greatly if their masses differ widely.", "The conductivity is a mean over directions, for the perfect lattice as it is at 0 K, whether or not that survives to this temperature.", "The force constants were fitted to the forces in 142 randomly displaced supercells, with Born charges found by perturbation theory with r²SCAN.", "Across weak bonds the value is the least sure: in three layered crystals, other random supercells moved it by 11 to 24%, and the ratio of the best direction to the worst by up to 37%.", "The strongest bonds set the cubic forces' share, which says little of a loosely held atom.", "The carriers' medians are weighted by the heat that each mode carries, and that of the free path needn't be the product of the other two. These medians follow whichever modes still carry the heat, so more scattering can raise them.", "The carriers' speed along a direction is only its part that way, and the figures that name no direction are of the mean.", "Branches are counted from the lowest at each wavevector.", "The phonons' mesh has 455 wavevectors, and a listed mode's share of the heat is that of all its equivalent wavevectors together. The modes nearest Γ also stand for the longer waves that the mesh misses, so their shares, and those of the lowest frequencies, depend on the mesh.", "Tunnelling between branches is in the conductivity, and is left out of the shares of the heat and of the medians.", "Hydrogen's zero-point motion is large, and its effect on the force constants is left out. In our test, r²SCAN gave LiH 1.5 times its measured conductivity, and NaH 3 times a pressed pellet's.", "An element's sites are numbered in the order in which the structure lists them.", "Wavevectors q are in the reciprocal axes of the conventional cell.", "The remaining notes are on the crystal's structure and ground state.", "The gap in r²SCAN+rVV10 is typically 20 to 30% too narrow, by our tests."], "structure": {"cell": {"a": 3.322, "b": 7.319, "c": 7.391, "alpha": 83.17, "beta": 87.87, "gamma": 80.76}, "sites": [["Li", "2i", 0.0634, 0.133, 0.2806], ["C", "2i", 0.0447, 0.5784, 0.4377], ["O", "2i", 0.4629, 0.7709, 0.8414], ["N", "2i", -0.0026, 0.7542, 0.4775], ["N", "2i", 0.1125, 0.8517, 0.3259], ["N", "2i", 0.1874, 0.5664, 0.2673], ["N", "2i", 0.2259, 0.7398, 0.2015], ["H", "2i", 0.4027, 0.7683, 0.9742], ["H", "2i", 0.4324, 0.3597, 0.1799]], "relaxed_in": "r²SCAN+rVV10", "starting_structure": "a calculated one from the Materials Cloud three-dimensional crystals database, as copied in the data set Massive Atomic Diversity"}, "values": {"conductivity_W_per_m_K": 7.8, "conductivity_by_axis_W_per_m_K": {"a": 8.0, "b": 10, "c": 5.3}, "principal_conductivities_W_per_m_K": [4.4, 8.8, 10], "isotopically_pure_conductivity_W_per_m_K": 7.8, "conductivity_in_100_nm_grains_W_per_m_K": 5.6, "conductivity_by_axis_within_one_100_nm_grain_W_per_m_K": {"a": 6.6, "b": 6.9, "c": 3.5}, "frequency_below_which_heat_is_carried_in_100_nm_grains_cm-1": {"50%": 80, "90%": 168}, "percent_of_heat_by_the_lowest_three_branches_in_100_nm_grains": 68, "lattice_thermal_diffusivity_mm2_per_s": 4.0, "isochoric_heat_capacity_MJ_per_m3_K": 1.96, "heat_carriers": {"median_free_path_nm": 28, "median_speed_km_per_s": 3.3, "median_lifetime_ps": 7.5, "percent_of_heat_capacity_that_carries_half_the_heat": 2.0}, "heat_carriers_along_the_best_direction": {"median_speed_km_per_s": 3.2, "median_lifetime_ps": 9.9, "percent_of_heat_capacity_that_carries_half_the_heat": 0.68}, "heat_carriers_along_the_worst_direction": {"median_speed_km_per_s": 1.7, "median_lifetime_ps": 8.3, "percent_of_heat_capacity_that_carries_half_the_heat": 1.0}, "frequency_below_which_heat_is_carried_cm-1": {"50%": 66, "90%": 150}, "percent_of_heat_by_frequency_cm-1": {"0 to 20": 7, "20 to 40": 11, "40 to 60": 26, "60 to 80": 17, "80 to 100": 13, "100 to 120": 8, "120 to 140": 6, "140 to 160": 3, "160 to 180": 3, "180 to 200": 1, "over 200": 4}, "percent_of_heat_by_branch": {"1": 29, "2": 26, "3": 20, "4": 5, "5": 5, "6": 4, "7 to 54": 11}, "modes_that_carry_the_most_heat": [{"branch": 3, "at": "q = (1/13, 1/7, 0)", "equivalent_wavevectors": 2, "frequency_cm-1": 51, "speed_km_per_s": 6.4, "lifetime_ps": 21, "percent_of_heat": 2.0}, {"branch": 3, "at": "q = (0, 1/7, 0)", "equivalent_wavevectors": 2, "frequency_cm-1": 52, "speed_km_per_s": 7.6, "lifetime_ps": 17, "percent_of_heat": 2.0}, {"branch": 1, "at": "q = (1/13, 0, 0)", "equivalent_wavevectors": 2, "frequency_cm-1": 12, "speed_km_per_s": 4.5, "lifetime_ps": 34, "percent_of_heat": 1.8}, {"branch": 2, "at": "q = (1/13, 0, 0)", "equivalent_wavevectors": 2, "frequency_cm-1": 22, "speed_km_per_s": 5.1, "lifetime_ps": 24, "percent_of_heat": 1.6}, {"branch": 2, "at": "q = (0, 1/7, 0)", "equivalent_wavevectors": 2, "frequency_cm-1": 18, "speed_km_per_s": 3.0, "lifetime_ps": 82, "percent_of_heat": 1.5}, {"branch": 3, "at": "q = (0, 0, 1/5)", "equivalent_wavevectors": 2, "frequency_cm-1": 65, "speed_km_per_s": 6.9, "lifetime_ps": 9.1, "percent_of_heat": 1.3}, {"branch": 3, "at": "q = (1/13, 1/7, 1/5)", "equivalent_wavevectors": 2, "frequency_cm-1": 59, "speed_km_per_s": 6.5, "lifetime_ps": 13, "percent_of_heat": 1.3}, {"branch": 3, "at": "q = (1/13, −1/7, 0)", "equivalent_wavevectors": 2, "frequency_cm-1": 60, "speed_km_per_s": 7.1, "lifetime_ps": 13, "percent_of_heat": 1.3}], "heat_capacity_weighted_anharmonic_linewidth_percent_of_frequency": 1.5, "cubic_forces_at_classical_thermal_displacements_percent_of_harmonic": 11, "four_phonon_percent_of_heat_carrying_phonons_scattering": 14, "tunnelling_percent_of_conductivity": 3}, "ground_state": {"method": "r²SCAN+rVV10", "program": "dft", "energy_above_hull_meV_per_atom": 181, "magnetic_order": "none"}, "notes_on_the_results": {"notes": ["The isotopes' scattering is by Tamura's formula, with each atom's density of modes from our own sum over 18,518 wavevectors, in place of phono3py's widths.", "The four-phonon rates are our own sum of the golden rule. Beside the quartic constants, their amplitude has the cubic ones in second order, which cancel much of the quartic term where stiff bonds swing.", "Resonances, which the three-phonon rates already count, are subtracted from the four-phonon ones, and a rate that then falls below zero is set to zero.", "The direction of the lowest principal value lies 25° from the normal to a and b.", "The mean conductivity may not be converged, since in the relaxation-time approximation it changes by 11% between a coarser mesh of phonons and this one.", "The value along b is rough, since in the relaxation-time approximation it changes by 34% between a coarser mesh of phonons and this one.", "The conductivity would be 18% higher without four-phonon scattering, and 4% lower in the relaxation-time approximation.", "Our own correction for the longest sound waves, which phono3py's mesh samples poorly, gives 11% of the conductivity.", "The grains' walls are taken to scatter every phonon. The conductivity in grains includes 0.22 W/(m K) of tunnelling, which was calculated again with the walls' scattering added to the modes' widths. The values by axis within one grain include tunnelling.", "By the fitted force constants, the lowest optical mode at Γ is 84 cm⁻¹, moving the atoms mostly along a, with 77% of its kinetic energy on N (36% on N4 and 19% on N3) and 14% on O; and the lowest mode of the waves that double the cell, at q = (0, 0, 1/2), is 34 cm⁻¹, moving the atoms mostly along a, with 62% of its kinetic energy on N (18% on N3 and 16% on N1), 16% on C and 14% on O. Under 40 cm⁻¹ the fit can be off by tens of cm⁻¹, and can hide a weak instability. A mode can be low because its atoms are heavy, so these shares needn't show which atom is held most loosely.", "A separate calculation of its harmonic spectrum, by frozen waves, found no imaginary mode at its own wavevectors."]}, "run_times": {"this_property": ["Drawing of randomly displaced supercells: 3 s on 4 vCPUs (AMD EPYC).", "r²SCAN+rVV10 single point, 146 runs: from 3 s (54 atoms, 2×2×2 k-mesh) to 12 s (90 atoms, 8 k-points) on 16 vCPUs (AMD EPYC), summing to 17 min.", "r²SCAN DFPT permittivity and Born charges with their ground state (18 atoms, 56 k-points, further k-points of its own for the field's response): 9 s on 16 vCPUs (AMD EPYC).", "phono3py and our own script, phonon Boltzmann transport with three-phonon scattering and randomly sampled four-phonon processes, after a fit of force constants to given forces (18 atoms, 455 three-phonon q-points): 30 min on 16 vCPUs (AMD EPYC).", "Together these used 13 vCPU-hours."]}}